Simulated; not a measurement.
{"formula": "Y2RhB10", "space_group": "Pbam", "property": "electric field gradients and quadrupole couplings", "method": {"name": "r²SCAN", "program": "dft", "known_error": "In our tests on 74 crystals, 83 quadrupole couplings of various elements lay typically 10% from the measured ones, and within 25% four times in five, though small ones can be far off."}, "notes": ["The gradients are for atoms at rest. Vzz is the tensor's principal value of largest size. A coupling is the size of eQVzz/h, for the isotope's tabulated quadrupole moment Q (Stone, IAEA, INDC(NDS)-0833, 2021). A site's number counts its element's sites in the structure's order."], "caution": "Some of these results are doubtful; see the notes after them.", "values": {"sites": {"Y": {"Vzz_1e21_V_per_m2": 2.66, "asymmetry": 0.17}, "Rh": {"Vzz_1e21_V_per_m2": -1.08, "asymmetry": 0.75}, "B1": {"Vzz_1e21_V_per_m2": -1.18, "asymmetry": 0.02, "Vzz_axis": "towards a neighbouring B", "isotope": "11B", "quadrupole_coupling_size_MHz": 1.15, "highest_NQR_line_MHz": 0.577}, "B2": {"Vzz_1e21_V_per_m2": -1.19, "asymmetry": 0.11, "Vzz_axis": "towards a neighbouring B", "isotope": "11B", "quadrupole_coupling_size_MHz": 1.17, "highest_NQR_line_MHz": 0.585}, "B3": {"Vzz_1e21_V_per_m2": -1.15, "asymmetry": 0.19, "Vzz_axis": "towards a neighbouring B", "isotope": "11B", "quadrupole_coupling_size_MHz": 1.13, "highest_NQR_line_MHz": 0.569}, "B4": {"Vzz_1e21_V_per_m2": -1.18, "asymmetry": 0.05, "Vzz_axis": "along c (towards a neighbouring B)", "isotope": "11B", "quadrupole_coupling_size_MHz": 1.16, "highest_NQR_line_MHz": 0.579}}}, "structure": {"cell": {"a": 5.66, "b": 11.291, "c": 4.155}, "sites": [["Y", "4g", 0.2017, 0.3643, 0], ["Rh", "2b", 0, 0, 0.5], ["B", "4h", 0.0537, 0.1924, 0.5], ["B", "4h", 0.1194, 0.5424, 0.5], ["B", "4h", 0.1385, 0.6975, 0.5], ["B", "8i", 0.2183, 0.1186, 0.1988]], "relaxed_in": "r²SCAN", "starting_structure": "a calculated one from the Alexandria database"}, "ground_state": {"method": "r²SCAN", "program": "dft", "energy_above_hull_meV_per_atom": 0, "magnetic_order": "none"}, "notes_on_the_results": {"notes": ["By Löwdin's projections, B1's p orbital along the axis of Vzz holds 0.92 electrons, and the two across it 0.83 each on average; B2's p orbital along the axis of Vzz holds 0.92 electrons, and the two across it 0.83 each on average; B4's p orbital along the axis of Vzz holds 0.92 electrons, and the two across it 0.83 each on average. These counts move charge from anions to cations, so they compare only between sites with like neighbours, and to about 0.03 electron. In our tests an imbalance of under 0.2 electron followed the gradient poorly.", "At Y and Rh, a coarser mesh of k-points may change the gradient by up to a quarter, or by 0.04 × 10²¹ V/m² where it is small."]}, "run_times": {"this_property": ["r²SCAN single point with electric field gradients, 2 runs (26 atoms): 8 s (192 k-points) and 10 s (378 k-points) on 16 vCPUs (AMD EPYC).", "r²SCAN single point (26 atoms, 378 k-points): 16 s on 16 vCPUs (AMD EPYC).", "Together these used 9.1 vCPU-minutes."]}}